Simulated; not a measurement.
{"material": "amorphous SiO₂/largely crystalline HfO₂ with an oxide layer of 75% Yb and 25% Sr", "family": "dipole layers between amorphous silica and largely crystalline hafnia", "design": {"dopant": "Yb", "codopant": "Sr", "share": 25}, "added_cations_1e14_per_cm2": {"Sr": 1.81, "Yb": 5.44}, "method": "Learned potentials made this structure. NEP89 quenched the two films, and PET-MAD relaxed them, and then, with every mass set to 25 u, melted the middle of the stack at 5000 K, held it at 3200 K for 4.5 ps, cooled it to 1400 K in 9 ps and then to 100 K, and relaxed it. r²SCAN in VASP at 420 eV (PAW, Γ point, dipole correction) then relaxed it for up to 12 steps, towards 0.12 eV/Å. Atoms tagged 0 stayed where the potentials put them, and those tagged 2 moved as one body. A threshold shift is the vacuum step of a blank, which is the same stack with a layer of HfO₂, less this stack's. The learned potential is poor for open 4f shells, so it melted Lu in place of Yb, and only the DFT relaxation tells the two apart. There Yb is trivalent, with its 4f electrons held in the core, so their levels are left out of the gap. Our DFT code has no PAW file of Eu, Gd or Yb with 4f in the core, so VASP calculated these cells. The undoped ones are our DFT code's.", "check_against_measurements": "This method missed its check: for six elements, differences between mean shifts were 0.32 V off, where 0.25 was allowed and predicting no change gives 0.44. That supports a large change's direction, and not its size. The other quantities are unchecked. Measured with Sr alone, in other stacks: the most negative of five caps of unknown dose (Kirsch et al., Applied Physics Letters, 2008), whose shifts were 0.25 to 0.6 V in size (Sivasubramani et al., VLSI Symposium 2007). No measured shift was compared for Yb.", "limits": "There is no silicon channel, gate metal or fixed charge, and the layer was put at the interface by hand. The potentials have no explicit long-range electrostatics. PET-MAD's energies favour large dipoles more than r²SCAN's do, so it probably exaggerates differences between layers. The slab's free faces can set its gap. The melt's height is fixed by an assumed volume for each oxide, which the added thickness mostly repeats.", "note": "This is one small glass. Its step scatters from glass to glass by 0.6 to 1.2 V, depending on the layer, so only the mean of many is a prediction. A state's shares are of its weight inside VASP's PAW spheres, and another division would give other shares.", "zero_of_the_shifts": "The blank only adds HfO₂ to HfO₂, which should shift nothing, yet its vacuum step lies 0.26 ± 0.05 V from that of the stack with no layer, for an unknown cause. So the zero of these shifts is unsure by about that much, and those from the blank were mostly more negative than the measured ones.", "threshold_shift_of_all_cells_V": {"mean": -0.468, "standard_error": 0.078, "cells": 127, "mean_from_the_stack_with_no_layer": -0.205}, "r2SCAN": {"vacuum_step_hafnia_less_silica_eV": -1.039, "slab_gap_eV": 4.211, "highest_filled_state_shares": {"Si": 0.0, "O": 0.95, "Hf": 0.05, "Sr": 0.0, "Yb": 0.0}, "lowest_empty_state_shares": {"Si": 0.0, "O": 0.12, "Hf": 0.84, "Sr": 0.0, "Yb": 0.05}, "threshold_shift_V": -0.441, "largest_force_left_eV_per_angstrom": 0.234, "dopants": {"Sr": {"effective_coordination_number": 4.96, "oxygen_bond_angstrom": 2.509, "share_of_its_oxygens_on_Si": 0.42, "share_of_its_oxygens_on_Hf": 0.5}, "Yb": {"effective_coordination_number": 4.81, "oxygen_bond_angstrom": 2.182, "share_of_its_oxygens_on_Si": 0.44, "share_of_its_oxygens_on_Hf": 0.56}}, "Si_O_Si_bridges": 43, "oxygens_on_one_Si": 10, "O_O_bonds": 0}, "structure_from_the_learned_potentials": {"cell_angstrom": [10.5, 10.5, 29.0], "elements": "Si O Si O O O O O O Si O O Si O O O Si O O O Si O O O Si O O O O O Si O Si Si Si Si Si Si O O O O O Si Si O O O Si O O Si O Si Si O O Si O Si O O O O Si O O O O O Si O O Hf O O O O O O O O Hf Hf O Hf O O Hf O O O O O O O O O Hf Hf Hf Hf Hf Hf Hf O Hf O O O O O Hf Hf Hf Hf O O O Hf O O O Hf O O O Hf O O O O O Hf Hf O O O O Hf O Hf O O O O O O Sr Yb Yb Yb Yb O O O O Sr O Yb Yb O O", "tags": "0010100110000100011111110000010100001110001101101101011001100100011011102112212211121121212121122212121112211112112122112222112222121221121212211111111111111111111", "positions_angstrom": [[4.132, 8.754, 5.855], [2.688, 8.373, 5.153], [9.946, 9.033, 12.543], [7.721, 10.191, 6.216], [8.582, 8.152, 12.336], [3.812, 10.216, 6.463], [1.936, 1.716, 5.974], [2.445, 1.306, 10.996], [3.332, 8.813, 12.423], [5.612, 3.394, 6.567], [0.353, 2.418, 8.063], [10.269, 0.332, 6.57], [8.254, 7.881, 8.391], [9.145, 2.637, 10.243], [8.756, 3.938, 7.826], [3.432, 5.638, 8.273], [9.342, 2.672, 8.657], [4.757, 0.525, 9.984], [1.774, 5.648, 12.498], [6.602, 2.907, 10.579], [4.22, 8.067, 11.303], [5.541, 5.176, 10.201], [8.141, 2.136, 12.545], [1.376, 6.417, 9.953], [0.407, 1.832, 6.525], [3.043, 1.366, 8.243], [9.001, 9.326, 8.373], [4.945, 4.82, 6.144], [0.233, 7.231, 5.475], [0.65, 8.021, 12.079], [9.237, 6.753, 5.913], [3.496, 7.806, 9.869], [8.638, 3.799, 6.199], [2.546, 6.866, 8.898], [3.883, 5.871, 6.718], [1.753, 7.31, 6.001], [0.849, 6.485, 11.513], [7.836, 1.944, 10.986], [3.998, 3.065, 10.074], [9.83, 2.774, 5.698], [2.514, 5.866, 5.823], [5.71, 3.415, 8.171], [1.948, 0.278, 13.405], [2.834, 9.459, 13.831], [7.04, 8.724, 5.997], [0.881, 2.565, 12.794], [0.722, 0.824, 16.723], [8.46, 1.379, 8.179], [5.466, 3.634, 9.724], [9.934, 10.402, 11.768], [4.424, 7.41, 6.743], [8.443, 6.892, 11.355], [5.634, 8.903, 5.193], [5.735, 5.522, 11.77], [2.189, 1.693, 12.566], [9.16, 6.843, 7.536], [8.917, 5.226, 5.486], [3.512, 1.534, 9.796], [8.045, 7.301, 9.86], [3.354, 1.25, 6.674], [6.888, 8.104, 7.519], [9.77, 5.946, 11.468], [7.098, 3.296, 5.902], [4.581, 2.198, 6.163], [8.854, 0.055, 7.329], [5.627, 0.561, 12.53], [7.34, 0.437, 10.585], [1.863, 7.658, 7.62], [7.272, 5.981, 12.006], [5.616, 8.857, 11.047], [5.849, 10.478, 11.067], [8.114, 7.74, 5.25], [9.152, 1.529, 23.792], [9.807, 2.292, 16.813], [7.628, 5.018, 20.247], [6.343, 1.526, 23.843], [9.153, 5.031, 23.79], [2.406, 8.392, 20.153], [1.413, 3.278, 22.031], [3.908, 8.527, 23.794], [0.192, 2.597, 18.978], [9.522, 8.754, 17.862], [3.569, 6.812, 19.434], [10.447, 10.276, 23.419], [5.966, 1.169, 16.187], [8.637, 10.224, 19.314], [3.903, 1.534, 23.788], [5.08, 5.446, 19.502], [7.78, 1.528, 22.32], [8.125, 1.589, 20.106], [3.944, 6.777, 21.834], [4.103, 7.03, 17.422], [9.159, 8.53, 23.793], [2.681, 2.989, 18.196], [1.7, 6.436, 18.302], [3.9, 5.031, 23.794], [6.342, 5.027, 23.844], [3.938, 3.285, 21.834], [8.922, 3.518, 19.753], [5.197, 6.778, 23.419], [0.093, 9.029, 16.032], [2.532, 5.029, 22.318], [1.194, 4.409, 18.541], [0.743, 8.299, 18.958], [6.715, 6.824, 19.714], [6.663, 3.278, 22.03], [10.45, 6.778, 23.415], [1.947, 8.493, 14.798], [0.254, 4.215, 16.749], [2.882, 1.47, 20.246], [9.936, 5.187, 19.115], [9.189, 3.277, 21.836], [4.178, 3.402, 19.557], [4.696, 10.42, 19.865], [7.78, 5.028, 22.319], [6.647, 1.811, 17.917], [9.192, 10.276, 21.835], [1.093, 5.029, 23.841], [7.374, 5.157, 15.686], [1.808, 1.018, 18.548], [1.093, 1.527, 23.847], [6.349, 8.53, 23.845], [6.666, 10.277, 22.027], [5.192, 3.278, 23.417], [0.358, 10.275, 19.415], [3.652, 5.349, 15.348], [6.668, 6.779, 22.033], [5.2, 10.276, 23.418], [1.416, 10.278, 22.031], [3.943, 10.275, 21.836], [2.644, 4.909, 20.106], [9.193, 6.78, 21.833], [3.58, 10.497, 18.247], [2.535, 8.529, 22.319], [2.529, 1.529, 22.32], [7.107, 6.667, 17.823], [8.193, 3.355, 17.849], [1.419, 6.78, 22.025], [10.414, 7.064, 15.996], [10.443, 3.277, 23.42], [6.491, 10.329, 18.722], [7.784, 8.528, 22.32], [1.1, 8.527, 23.842], [7.904, 8.476, 20.167], [5.441, 4.402, 12.87], [9.907, 9.526, 14.166], [1.656, 8.812, 17.344], [8.555, 0.831, 17.576], [8.216, 4.279, 13.669], [5.532, 5.321, 16.767], [3.363, 4.653, 13.407], [5.022, 1.293, 14.287], [9.879, 1.254, 13.376], [9.165, 2.411, 15.026], [3.416, 2.459, 13.37], [5.426, 1.813, 19.73], [5.113, 8.23, 19.701], [5.196, 9.255, 16.854], [4.096, 9.963, 14.729], [8.941, 5.708, 17.004], [2.296, 6.809, 16.189], [4.604, 6.659, 12.064], [5.367, 3.481, 17.818]]}, "structure_after_r2SCAN": {"cell_angstrom": [10.5, 10.5, 29.0], "elements": "Si O Si O O O O O O Si O O Si O O O Si O O O Si O O O Si O O O O O Si O Si Si Si Si Si Si O O O O O Si Si O O O Si O O Si O Si Si O O Si O Si O O O O Si O O O O O Si O O Hf O O O O O O O O Hf Hf O Hf O O Hf O O O O O O O O O Hf Hf Hf Hf Hf Hf Hf O Hf O O O O O Hf Hf Hf Hf O O O Hf O O O Hf O O O Hf O O O O O Hf Hf O O O O Hf O Hf O O O O O O Sr Yb Yb Yb Yb O O O O Sr O Yb Yb O O", "tags": "0010100110000100011111110000010100001110001101101101011001100100011011102112212211121121212121122212121112211112112122112222112222121221121212211111111111111111111", "positions_angstrom": [[4.132, 8.754, 5.855], [2.688, 8.373, 5.153], [9.994, 9.13, 12.402], [7.721, 10.191, 6.216], [8.604, 8.279, 12.244], [3.812, 10.216, 6.463], [1.936, 1.716, 5.974], [2.59, 1.178, 10.95], [3.42, 8.911, 12.329], [5.612, 3.394, 6.567], [0.353, 2.418, 8.063], [10.269, 0.332, 6.57], [8.254, 7.881, 8.391], [9.186, 2.627, 10.248], [8.756, 3.938, 7.826], [3.432, 5.638, 8.273], [9.342, 2.672, 8.657], [4.887, 0.497, 9.796], [1.757, 5.727, 12.526], [6.671, 2.852, 10.556], [4.249, 8.084, 11.23], [5.631, 5.155, 10.189], [8.161, 2.041, 12.536], [1.382, 6.394, 9.949], [0.407, 1.832, 6.525], [3.043, 1.366, 8.243], [9.001, 9.326, 8.373], [4.945, 4.82, 6.144], [0.233, 7.231, 5.475], [0.674, 8.089, 11.965], [9.237, 6.753, 5.913], [3.484, 7.834, 9.827], [8.638, 3.799, 6.199], [2.546, 6.866, 8.898], [3.883, 5.871, 6.718], [1.753, 7.31, 6.001], [0.847, 6.526, 11.498], [7.896, 1.868, 10.965], [4.07, 3.023, 10.1], [9.83, 2.774, 5.698], [2.514, 5.866, 5.823], [5.71, 3.415, 8.171], [1.947, 0.35, 13.326], [2.929, 9.588, 13.722], [7.04, 8.724, 5.997], [1.04, 2.665, 12.598], [0.877, 0.898, 16.459], [8.46, 1.379, 8.179], [5.531, 3.608, 9.733], [10.018, 10.494, 11.616], [4.424, 7.41, 6.743], [8.437, 6.96, 11.353], [5.634, 8.903, 5.193], [5.751, 5.551, 11.752], [2.308, 1.714, 12.456], [9.16, 6.843, 7.536], [8.917, 5.226, 5.486], [3.613, 1.491, 9.748], [8.04, 7.277, 9.843], [3.354, 1.25, 6.674], [6.888, 8.104, 7.519], [9.755, 5.998, 11.51], [7.098, 3.296, 5.902], [4.581, 2.198, 6.163], [8.854, 0.055, 7.329], [5.654, 0.509, 12.348], [7.438, 0.369, 10.498], [1.863, 7.658, 7.62], [7.247, 6.102, 12.035], [5.676, 8.795, 10.91], [5.93, 10.413, 10.907], [8.114, 7.74, 5.25], [9.306, 1.616, 23.468], [9.995, 2.383, 16.598], [7.787, 5.109, 19.938], [6.498, 1.614, 23.518], [9.307, 5.119, 23.465], [2.565, 8.479, 19.858], [1.568, 3.365, 21.706], [4.063, 8.615, 23.469], [0.346, 2.686, 18.692], [9.667, 8.812, 17.639], [3.732, 6.904, 19.136], [10.602, 10.363, 23.094], [6.188, 1.229, 15.95], [8.804, 10.303, 19.044], [4.058, 1.621, 23.464], [5.246, 5.546, 19.126], [7.935, 1.616, 21.995], [8.262, 1.686, 19.798], [4.099, 6.864, 21.509], [4.239, 7.141, 17.132], [9.313, 8.617, 23.468], [2.825, 3.04, 17.888], [1.858, 6.521, 18.065], [4.055, 5.119, 23.469], [6.496, 5.114, 23.519], [4.092, 3.372, 21.509], [9.088, 3.609, 19.459], [5.352, 6.866, 23.095], [0.222, 9.12, 15.845], [2.686, 5.117, 21.993], [1.364, 4.476, 18.27], [0.875, 8.34, 18.731], [6.871, 6.909, 19.425], [6.818, 3.366, 21.705], [10.604, 6.866, 23.09], [2.06, 8.581, 14.643], [0.44, 4.317, 16.495], [3.009, 1.569, 19.936], [10.114, 5.264, 18.846], [9.344, 3.364, 21.511], [4.316, 3.438, 19.238], [4.881, 10.466, 19.567], [7.934, 5.116, 21.994], [6.831, 1.887, 17.676], [9.346, 10.364, 21.511], [1.248, 5.116, 23.516], [7.507, 5.267, 15.441], [1.98, 1.034, 18.26], [1.247, 1.615, 23.522], [6.504, 8.617, 23.52], [6.821, 10.365, 21.703], [5.347, 3.366, 23.092], [0.511, 10.336, 19.142], [3.734, 5.372, 15.186], [6.822, 6.867, 21.708], [5.354, 10.364, 23.093], [1.571, 10.366, 21.706], [4.097, 10.362, 21.512], [2.831, 4.976, 19.796], [9.347, 6.867, 21.508], [3.752, 10.546, 17.974], [2.69, 8.617, 21.995], [2.684, 1.616, 21.995], [7.28, 6.765, 17.546], [8.362, 3.44, 17.572], [1.574, 6.868, 21.701], [10.552, 7.154, 15.777], [10.598, 3.364, 23.095], [6.668, 10.403, 18.446], [7.939, 8.616, 21.996], [1.254, 8.614, 23.518], [8.058, 8.554, 19.875], [5.465, 4.396, 12.817], [9.982, 9.62, 14.019], [1.78, 8.89, 17.144], [8.744, 0.91, 17.317], [8.351, 4.307, 13.457], [5.685, 5.423, 16.565], [3.348, 4.635, 13.307], [5.263, 1.42, 14.07], [10.057, 1.321, 13.258], [9.378, 2.578, 14.817], [3.538, 2.45, 13.254], [5.56, 1.876, 19.437], [5.275, 8.307, 19.414], [5.428, 9.309, 16.563], [4.181, 10.162, 14.58], [9.102, 5.778, 16.735], [2.394, 6.867, 15.955], [4.577, 6.657, 11.996], [5.536, 3.539, 17.546]]}, "run_times": ["melt and quench of 2 cells with the learned potential PET-MAD, 64 runs (163 atoms): 2,283 to 5,986 s each on 4 vCPUs (AMD EPYC, Intel Xeon).", "r²SCAN relaxation in VASP, 127 runs (163 atoms): 1,312 to 5,011 s each on 16 vCPUs (AMD EPYC, Intel Xeon).", "HSE06 single point in VASP, 4 runs (163 atoms): 970 to 1,998 s each on 16 vCPUs (AMD EPYC)."]}